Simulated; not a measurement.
{"formula": "CsCuZrSeS2", "space_group": "Cmcm", "property": "orbital make-up of the electronic states", "method": {"name": "r²SCAN+rVV10, with Löwdin's projections of the states", "program": "our DFT code", "known_error": "In our tests on 61 crystals, our DFT code and VASP agreed within 0.05 eV on a centre and 1 point on a share nine times in ten, but another choice of orbitals often changes a share by 10 to 60% of itself, and typically moves a centre by 0.1 eV, or by 0.3 for an early metal's d and 0.7 for a metal's p."}, "notes": ["Our DFT code projects the states on free atoms' orbitals, made orthogonal by Löwdin's method, and our own script averages over energy, so counts and shares are approximate.", "A shell's centre is the mean energy of the middle 80% of its filled states, over all its element's atoms, and its marks are the means around their 10% and 90% points. Its count includes its share of the bonds, so a formally empty shell has one too.", "Energies are from the valence-band top, and states are counted down to −12 eV, or −17 for Cs 5p, Zr 4d, Se 4p and S 3p. A shell may have gaps between its marks, so its centre is a mean and needn't be a level. Weight in a distant band can pull a mark far out, and the centre too.", "The shares of the highest filled and the lowest empty state are means over any states that are degenerate with them. Those within 0.3 eV can differ, since a flatter band nearby can outweigh that state.", "The rest of the states lies in shells that aren't named, such as most elements' outer s, or in no orbital, as between the atoms. Most metals' empty p shells aren't projected on, so their neighbours' counts and shares take in part of that weight.", "The empty d shell of Cs isn't projected on, so the other atoms' shares take in part of that weight.", "These states are calculated without spin–orbit coupling, which would split Cs 5p and Se 4p.", "The remaining notes are on the crystal's structure and ground state.", "r²SCAN+rVV10 puts Cu's and Ag's filled d levels too high, so such a compound's gap is typically 0.6 to 1.1 eV too narrow, and can close."], "structure": {"cell": {"a": 3.8, "b": 15.646, "c": 10.04}, "sites": [["Cs", "4c", 0, 0.248, 0.25], ["Cu", "4c", 0, 0.5338, 0.25], ["Zr", "4a", 0, 0, 0], ["Se", "4c", 0, 0.9359, 0.25], ["S", "8f", 0, 0.3922, 0.5552]], "relaxed_in": "r²SCAN+rVV10", "starting_structure": "a calculated one from the Open Quantum Materials Database"}, "values": {"filled_shells": {"Cs 5p": {"electrons_per_atom": 6.0, "centre_eV": -9.01, "lower_mark_eV": -9.6, "upper_mark_eV": -8.4}, "Cu 3d": {"electrons_per_atom": 9.7, "centre_eV": -2.57, "lower_mark_eV": -4.1, "upper_mark_eV": -1.1}, "Zr 4d": {"electrons_per_atom": 2.7, "centre_eV": null, "lower_mark_eV": null, "upper_mark_eV": -1.5}, "Se 4p": {"electrons_per_atom": 4.8, "centre_eV": -3.36, "lower_mark_eV": -5.2, "upper_mark_eV": -0.9}, "S 3p": {"electrons_per_atom": 4.9, "centre_eV": -3.41, "lower_mark_eV": -5.0, "upper_mark_eV": -1.3}}, "shares_within_0.3_eV_of_the_valence_band_top_percent": {"Se 4p": 48, "Cu 3d": 31, "S 3p": 15, "Zr 4d": 4, "the rest": 2}, "shares_within_0.3_eV_of_the_conduction_band_bottom_percent": {"Zr 4d": 74, "S 3p": 13, "Cu 3d": 2, "Se 4p": 1, "the rest": 10}, "shares_of_the_highest_filled_state_percent": {"Se 4p": 54, "Cu 3d": 29, "S 3p": 16, "the rest": 2}, "shares_of_the_lowest_empty_state_percent": {"Zr 4d": 74, "S 3p": 9, "Cu 3d": 3, "Se 4p": 1, "the rest": 14}}, "ground_state": {"method": "r²SCAN+rVV10", "program": "our DFT code", "energy_above_hull_meV_per_atom": 15, "magnetic_order": "none"}, "notes_on_the_results": {"notes": ["Part of Zr 4d lies far down, among the s bands, which pull its lower mark down to −10.2 eV, and can pull its centre too, which comes out at −3.98 eV, so neither is given as a value.", "The highest energy at which Cs 5p holds most of the states is −8.36 eV, and the next band begins 2.30 eV above that."]}, "run_times": {"this_property": ["Our DFT code, r²SCAN+rVV10 single point with density of states (12 atoms, 192 k-points, 1,350-point k-mesh for the density of states): 23 s on 16 vCPUs (AMD EPYC)."]}}